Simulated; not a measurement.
{"formula": "NdAsO4", "space_group": "I4_1/a", "property": "large polarons", "method": {"name": "r²SCAN, by Fröhlich's model and Feynman's solution of it, from the band masses, the Born charges and the vibrations at Γ", "program": "our DFT code", "known_error": "In our tests on six simple semiconductors and halides, the electrons' coupling lay within 20% of the value that follows from measurements in five (listed by Devreese, arXiv:cond-mat/0004497) and was half of it in CuCl (whose measured phonon we took from memory), and holes, edges of d or f bands and compounds of Pb, Bi or Po weren't tested; none of those tests used our PAW files with 4f in the core."}, "notes": ["Spin–orbit coupling is left out. Where an edge is made of the levels of As, other than s levels, it can change that carrier's mass severalfold, and the other values change with the mass.", "With 4f held in the core, the band edges are those of the other electrons, and the real crystal may have a 4f level between them.", "Masses are in electron masses, at the polar phonons' energy from each band edge, and α is the Fröhlich coupling. The model leaves out short-range forces, which can trap a carrier whatever its α.", "Here k is in the reciprocal vectors of the cell that is given.", "The remaining notes are on the crystal's structure and ground state.", "Nd is calculated as trivalent, with its 4f electrons held in the core, so their moment and levels are left out. Its PAW file is pslibrary's, regenerated with an added f projector that was set by agreement with VASP.", "The gap in r²SCAN is usually too narrow, but the 4f levels that are left out, above all Pr's and Tb's, can really lie inside a wide gap, and make the real one narrower still."], "caution": "Some of these results are doubtful; see the notes after them.", "structure": {"origin_choice": 2, "cell": {"a": 5.121, "c": 11.634}, "sites": [["Nd", "4a", 0, 0.25, 0.125], ["As", "4b", 0, 0.25, 0.625], ["O", "16f", 0.1351, 0.004, 0.7024]], "relaxed_in": "r²SCAN", "starting_structure": "a calculated one from the Materials Project"}, "values": {"electron_frohlich_coupling": 2.08, "electron_polaron_binding_meV": 123, "electron_polaron_mass_m_e": 0.72, "hole_frohlich_coupling": 6.3, "hole_polaron_binding_meV": null, "hole_polaron_mass_m_e": null, "mean_longitudinal_polar_phonon_meV": 58}, "ground_state": {"method": "r²SCAN", "program": "our DFT code", "energy_above_hull_meV_per_atom": 0, "magnetic_order_without_4f_moments": "none"}, "notes_on_the_results": {"notes": ["ε∞ is 3.70 and ε₀ is 12.3, and 1/ε∞ − 1/ε₀, as a mean over directions, is 0.188. The longitudinal polar modes that screen most lie between 25 and 110 meV. One mean stands for them only roughly.", "Electrons, at Γ: the conductivity mass is 0.48, and α uses ⟨√m⟩² = 0.48. Summed over the polar modes, α is 2.08, and with a mean phonon of 58 meV the length √(ħ/2mω) is 11.7 Å. The polaron is bound by 123 meV, and its mass is 0.72. Another valley at a point near k = (0.13, 0.51, 0), 0.07 eV further from the gap, is left out.", "Holes, at Γ: the conductivity mass is 4.4, and α uses ⟨√m⟩² = 4.4, over 2 bands. Summed over the polar modes, α is 6.30, and with a mean phonon of 58 meV the length √(ħ/2mω) is 3.8 Å. The polaron is bound by 412 meV, and its mass is 78. With the band's anisotropy, the coupling is taken to add to the polaron's mass as α = 7.25 would in a round band. The bands' mixing, which is left out, would make the polaron heavier. By direction and band, the masses run from about 1.0 to 14 or more, so one mass stands for them only roughly. The polaron's binding and mass count as no value, since so strongly coupled a carrier may well trap itself and hop, which a large polaron's model doesn't describe."]}, "run_times": {"this_property": ["Our DFT code, r²SCAN DFPT Γ-point phonons, permittivity and Born charges with their ground state (12 atoms, 75 k-points, 144-point k-mesh for the field's response in a reduced basis, 384-point k-mesh for the sum of the electric susceptibility): 8.8 min on 4 vCPUs (Intel Xeon 6975P-C).", "Our DFT code, r²SCAN single point with band energies, 4 runs (12 atoms, 75 k-points): from 7 s (bands at 10 k-points) to 11 s (bands at 49 k-points) on 4 vCPUs (AMD EPYC), summing to 36 s.", "Together these used 38 vCPU-minutes."]}}